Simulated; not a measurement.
{"material": "ZrO2 with In on 12.5% of the cation sites and Nb on 12.5% of the cation sites, stress-free", "series": ["Fluorite oxides with 4 In on cation sites and 4 Nb on cation sites, in a cell of 32 formula units, stress-free: the host changes", "ZrO2 with 4 X on cation sites and 4 Nb on cation sites, in a cell of 32 formula units, stress-free: the element X changes", "ZrO2 with n In on cation sites and n Nb on cation sites, in a cell of 32 formula units, stress-free: the number n changes"], "method": "Plane-wave PAW DFT in our DFT code, with static nuclei, in a neutral periodic cell of 32 formula units, Zr24In4Nb4O64. Structures were searched with the learned potential PET-MAD, which also proposed the steps, and relaxed on r²SCAN+rVV10's forces at the k-point (¼, ¼, ¼). Values in r²SCAN, PBEsol and LDA are each relaxed again in that functional, on its own lattice, and HSE06's are single points on the r²SCAN+rVV10 structures. Energies, gaps and charges are taken on four k-points that include Γ, after a search for lower electronic states, which also tries spin in the main method, and in the others if the gap is narrow. A gap is between the last filled and the first empty level there, a defect's included. The smooth cutoff is centred at 570 eV, or 510 eV in HSE06. The cell's edges are free and its angles held, but for the monoclinic phase's own. The polar phase's long axis is a, its polar and spacer layers alternate along b, and its polar axis is c. Space groups are those of the pure oxides. Each phase was tested for a plateau by relaxing its atoms further, towards 0.001 eV/Å, and then its cell if they moved, and any fall of over 0.5 meV per formula unit was kept. The cations are in one fixed quasi-random arrangement. Coordinations are Hoppe's effective ones, with their weighted bond lengths. The search for the tetragonal phase leans against forms in which Hf and Zr lose their eighth bond, and of two searches for a sevenfold phase, one that keeps it whole is preferred to one that half collapses. Two cells' levels are lined up by the mean electrostatic potential at their O atoms. There is no vibrational, surface or interface energy.", "known_errors": ["The checks against measurements give mean differences, for r²SCAN+rVV10 unless another method is named. Our marks were set beforehand. A value's is in brackets, and changes between compositions or stresses have to be within 50% of their size, with 80% going the right way.", "The polar phase's lattice constants, against measured ones of HfO2 with Ce, Y or Zr and of ZrO2: 0.6% off on 16 values (mark 1%). This met our marks.", "The HSE06 gap, against a film of Hf0.5Zr0.5O2: 6% too high on 1 value (mark 10%). This met our marks.", "The tetragonal phase's energy over the monoclinic's at 0 K, against the heats of that change in hot HfO2 and ZrO2: 28% too high on 2 values (mark 30%); the change is 98% off. This missed our marks.", "Whether the dopants with which one lab found a high remanent polarisation (Y, La, Sr, Ba, Nd, Sm and Er) favour polar over monoclinic HfO2, at 6.25%, more than those with a low one (Al, Ga, In, Mg, Co and Ni): 42 of 42 pairs go the right way. This met our marks. The order within either group wasn't tested.", "Which way HfO2's phases move with more Y, Sr, Ba, Mg or Ce, against experiment: 5 of 6 go the right way. This met our marks. The wrong one is Mg's.", "Other dopants weren't checked, nor the effects of vacancies or strain.", "VASP's r²SCAN+rVV10 differs by 6% on 23 energies (of 36 meV per formula unit on average).", "In undoped crystals, on 33 energies (of 47 meV per formula unit on average), the differences from the RPA are 6% for r²SCAN+rVV10, 33% for r²SCAN, 13% for PBEsol, 35% for LDA and 50% for HSE06.", "A doped cell's stress-free phases are searched twice, the second time harder. So a lower form may remain.", "Another quasi-random arrangement of the dopants changed 84 energies between phases by 24% on average, and 28 meV per formula unit at most."], "energy_over_the_polar_phase_meV_per_formula_unit": {"monoclinic (P2₁/c)": {"r²SCAN+rVV10": -22.2, "r²SCAN": -37.3, "PBEsol": -39.8, "LDA": -28.0, "HSE06": -47.9, "methods_agree_on_the_sign": "yes"}, "antipolar orthorhombic (Pbca)": {"r²SCAN+rVV10": -11.8, "r²SCAN": -5.9, "PBEsol": -8.9, "LDA": -12.3, "HSE06": -2.2, "methods_agree_on_the_sign": "yes"}, "tetragonal (P4₂/nmc)": {"r²SCAN+rVV10": 19.9, "r²SCAN": 18.2, "PBEsol": 20.5, "LDA": 16.4, "HSE06": 18.1, "methods_agree_on_the_sign": "yes"}}, "lowest_of_these": {"r²SCAN+rVV10": "monoclinic", "r²SCAN": "monoclinic", "PBEsol": "monoclinic", "LDA": "monoclinic", "HSE06": "monoclinic"}, "r²SCAN+rVV10_over_the_polar_phase_in_two_other_quasi_random_arrangements_searched_once_meV_per_formula_unit": [{"monoclinic": -30.4, "antipolar": -16.4, "tetragonal": 23.4, "Pbcn": 54.0}, {"monoclinic": -29.4, "antipolar": -13.3, "tetragonal": 20.0}], "changes": {"from": "ZrO2, stress-free", "the monoclinic (P2₁/c) phase's energy over the polar phase's, in meV per formula unit": {"r²SCAN+rVV10": 12.0, "r²SCAN": 13.1, "PBEsol": 12.9, "LDA": 11.5, "HSE06": 14.8, "methods_agree_on_the_sign": "yes"}, "the antipolar orthorhombic (Pbca) phase's energy over the polar phase's, in meV per formula unit": {"r²SCAN+rVV10": 2.0, "r²SCAN": 4.1, "PBEsol": 2.3, "LDA": 0.9, "HSE06": 5.2, "methods_agree_on_the_sign": "too close to tell"}, "the tetragonal (P4₂/nmc) phase's energy over the polar phase's, in meV per formula unit": {"r²SCAN+rVV10": -6.9, "r²SCAN": -12.2, "PBEsol": -5.5, "LDA": 6.3, "HSE06": -13.6, "methods_agree_on_the_sign": "no"}, "the polar phase's gap, in eV": {"r²SCAN+rVV10": -0.89, "r²SCAN": -0.87, "PBEsol": -0.79, "LDA": -0.8, "HSE06": -0.91, "methods_agree_on_the_sign": "yes"}, "the polar phase's last filled and first empty levels, in eV": {"HSE06": [0.1, -0.81]}}, "phases": {"polar orthorhombic (Pca2₁)": {"search": "PET-MAD relaxed 51 starts, of which 50 kept this phase, and r²SCAN+rVV10 refined 2.", "r²SCAN+rVV10": {"a_b_c_A": [5.272, 5.041, 5.079], "volume_per_cation_site_A3": 33.75, "by_element": {"In": {"coordination": 6.5, "bond_A": 2.194, "bader_charge_e": 2.03}, "Zr": {"coordination": 6.7, "bond_A": 2.143, "bader_charge_e": 2.69}, "Nb": {"coordination": 6.3, "bond_A": 2.036, "bader_charge_e": 2.88}, "O": {"coordination": 3.3, "bond_A": 2.129, "bader_charge_e": -1.31}}, "mean_anion_shifts_from_fluorite_A": {"tetragonal_along_a": 0.368, "polar_along_c": 0.282, "antipolar_along_c": 0.284}, "rms_shift_from_the_pure_phase_A": 0.08}, "r²SCAN": {"a_b_c_A": [5.296, 5.053, 5.094]}, "PBEsol": {"a_b_c_A": [5.263, 5.035, 5.071]}, "LDA": {"a_b_c_A": [5.212, 4.999, 5.028]}, "gap_eV": {"r²SCAN+rVV10": 3.51, "r²SCAN": 3.53, "PBEsol": 3.08, "LDA": 3.1, "HSE06": 4.61}}, "monoclinic (P2₁/c)": {"search": "PET-MAD relaxed 51 starts, of which 51 kept this phase, and r²SCAN+rVV10 refined 2.", "r²SCAN+rVV10": {"a_b_c_A": [5.278, 5.111, 5.217], "angles_deg": [90.0, 90.0, 98.8], "volume_per_cation_site_A3": 34.77, "by_element": {"In": {"coordination": 6.5, "bond_A": 2.187, "bader_charge_e": 2.03}, "Zr": {"coordination": 6.7, "bond_A": 2.14, "bader_charge_e": 2.68}, "Nb": {"coordination": 6.4, "bond_A": 2.04, "bader_charge_e": 2.88}, "O": {"coordination": 3.4, "bond_A": 2.13, "bader_charge_e": -1.31}}}, "r²SCAN": {"a_b_c_A": [5.336, 5.141, 5.201], "angles_deg": [90.0, 90.0, 99.0]}, "PBEsol": {"a_b_c_A": [5.292, 5.115, 5.198], "angles_deg": [90.0, 90.0, 99.2]}, "LDA": {"a_b_c_A": [5.226, 5.068, 5.171], "angles_deg": [90.0, 90.0, 99.1]}, "gap_eV": {"r²SCAN+rVV10": 3.34, "r²SCAN": 3.34, "PBEsol": 2.88, "LDA": 2.91, "HSE06": 4.4}, "last_filled_and_first_empty_levels'_shifts_from_the_polar_phase_eV": {"HSE06": [-0.01, -0.22]}}, "antipolar orthorhombic (Pbca)": {"search": "PET-MAD relaxed 51 starts, of which 51 kept this phase, and r²SCAN+rVV10 refined 2.", "r²SCAN+rVV10": {"a_b_c_A": [5.244, 5.016, 5.076], "volume_per_cation_site_A3": 33.38, "by_element": {"In": {"coordination": 6.8, "bond_A": 2.205, "bader_charge_e": 2.03}, "Zr": {"coordination": 6.8, "bond_A": 2.147, "bader_charge_e": 2.69}, "Nb": {"coordination": 6.6, "bond_A": 2.047, "bader_charge_e": 2.88}, "O": {"coordination": 3.4, "bond_A": 2.134, "bader_charge_e": -1.31}}}, "r²SCAN": {"a_b_c_A": [5.254, 5.029, 5.091]}, "PBEsol": {"a_b_c_A": [5.236, 5.009, 5.068]}, "LDA": {"a_b_c_A": [5.198, 4.972, 5.025]}, "gap_eV": {"r²SCAN+rVV10": 3.48, "r²SCAN": 3.47, "PBEsol": 3.07, "LDA": 3.09, "HSE06": 4.55}, "last_filled_and_first_empty_levels'_shifts_from_the_polar_phase_eV": {"HSE06": [-0.04, -0.1]}}, "tetragonal (P4₂/nmc)": {"search": "PET-MAD relaxed 51 starts, of which 50 kept this phase, and r²SCAN+rVV10 refined 2.", "r²SCAN+rVV10": {"a_b_c_A": [5.242, 5.082, 5.079], "volume_per_cation_site_A3": 33.83, "by_element": {"In": {"coordination": 6.0, "bond_A": 2.18, "bader_charge_e": 2.03}, "Zr": {"coordination": 6.5, "bond_A": 2.145, "bader_charge_e": 2.7}, "Nb": {"coordination": 4.8, "bond_A": 1.951, "bader_charge_e": 2.85}, "O": {"coordination": 3.0, "bond_A": 2.117, "bader_charge_e": -1.32}}, "rms_shift_from_the_pure_phase_A": 0.17, "share_of_Hf_and_Zr_with_eight_bonds_of_those_that_vacancies_allow": 1}, "r²SCAN": {"a_b_c_A": [5.28, 5.09, 5.093]}, "PBEsol": {"a_b_c_A": [5.228, 5.073, 5.072]}, "LDA": {"a_b_c_A": [5.153, 5.035, 5.03]}, "gap_eV": {"r²SCAN+rVV10": 3.74, "r²SCAN": 3.8, "PBEsol": 3.28, "LDA": 3.22, "HSE06": 4.82}, "last_filled_and_first_empty_levels'_shifts_from_the_polar_phase_eV": {"HSE06": [-0.13, 0.08]}}, "non-polar orthorhombic (Pbcn)": {"search": "PET-MAD relaxed 51 starts, of which 50 kept this phase, and r²SCAN+rVV10 refined 2.", "not_found": "In r²SCAN+rVV10 it relaxed to a structure nearer to the polar phase. It ended 0.08 Å rms from the pure polar phase, with 0 atoms over 0.7 Å from its sites, and 4% of the way to the Pbcn phase. That end lies at +0.0 meV per formula unit from the polar phase."}}, "r²SCAN+rVV10_structure_of_the_polar_phase": {"cell_A": [[10.544, 0.0, 0.0], [0.0, 10.083, 0.0], [0.0, 0.0, 10.157]], "fractional_positions": {"In": "0.0149 0.0053 0.0050; 0.4874 0.2475 0.2560; 0.5201 0.5033 0.5031; 0.7660 0.7484 0.0038", "Zr": "0.0166 0.0078 0.5002; 0.9879 0.2407 0.2514; 0.9885 0.2392 0.7529; 0.0133 0.5073 0.0012; 0.0141 0.5066 0.4997; 0.9830 0.7421 0.2511; 0.9808 0.7434 0.7507; 0.2369 0.0105 0.2478; 0.2337 0.0077 0.7507; 0.2654 0.2390 0.9979; 0.2680 0.2411 0.4994; 0.2329 0.5074 0.7521; 0.2655 0.7431 0.9978; 0.2635 0.7413 0.5005; 0.5150 0.0112 0.0015; 0.5142 0.0086 0.4950; 0.4840 0.2404 0.7485; 0.5145 0.5087 0.9975; 0.4853 0.7411 0.2496; 0.7351 0.0107 0.2476; 0.7366 0.0069 0.7542; 0.7631 0.2418 0.9977; 0.7646 0.2385 0.4969; 0.7646 0.7412 0.4963", "Nb": "0.2335 0.5101 0.2498; 0.4834 0.7406 0.7487; 0.7324 0.5088 0.2459; 0.7351 0.5096 0.7495", "O": "0.1362 0.1511 0.1294; 0.1173 0.1439 0.3762; 0.1349 0.1425 0.6254; 0.1203 0.1466 0.8738; 0.0668 0.4156 0.1878; 0.1858 0.4112 0.4207; 0.0666 0.4073 0.6776; 0.1829 0.4105 0.9310; 0.1409 0.6390 0.1294; 0.1125 0.6415 0.3756; 0.1355 0.6405 0.6254; 0.1119 0.6425 0.8772; 0.0710 0.9068 0.1887; 0.1859 0.9097 0.4327; 0.0685 0.9076 0.6779; 0.1880 0.9086 0.9280; 0.3819 0.1133 0.1254; 0.3661 0.1002 0.3784; 0.3844 0.1008 0.6269; 0.3678 0.1051 0.8750; 0.3112 0.3591 0.1810; 0.4340 0.3323 0.4429; 0.3163 0.3403 0.6823; 0.4335 0.3409 0.9316; 0.3848 0.6060 0.1246; 0.3530 0.6061 0.3676; 0.3925 0.6127 0.6272; 0.3638 0.6077 0.8730; 0.3214 0.8442 0.1728; 0.4339 0.8357 0.4298; 0.3184 0.8337 0.6865; 0.4377 0.8365 0.9197; 0.6377 0.1428 0.1217; 0.6211 0.1425 0.3760; 0.6343 0.1381 0.6262; 0.6135 0.1488 0.8752; 0.5747 0.4166 0.1779; 0.6912 0.4075 0.4152; 0.5746 0.4099 0.6927; 0.6880 0.4165 0.9244; 0.6376 0.6403 0.1259; 0.6177 0.6418 0.3720; 0.6413 0.6418 0.6325; 0.6051 0.6432 0.8671; 0.5667 0.9088 0.1793; 0.6820 0.9094 0.4315; 0.5618 0.8943 0.6803; 0.6795 0.9178 0.9288; 0.8827 0.1139 0.1257; 0.8681 0.1041 0.3754; 0.8860 0.1121 0.6249; 0.8599 0.1140 0.8709; 0.8158 0.3518 0.1848; 0.9362 0.3358 0.4352; 0.8135 0.3529 0.6838; 0.9365 0.3387 0.9355; 0.8822 0.6015 0.1281; 0.8607 0.5993 0.3715; 0.8810 0.6032 0.6244; 0.8591 0.5973 0.8686; 0.8192 0.8419 0.1916; 0.9358 0.8337 0.4353; 0.8156 0.8431 0.6746; 0.9314 0.8384 0.9217"}}, "run_times": ["one phase's search with PET-MAD, and its r²SCAN+rVV10 relaxations in our DFT code, 20 runs (96 atoms): 123 to 721 s each on 8 vCPUs (AMD EPYC, Intel Xeon).", "tighter r²SCAN+rVV10 relaxations of the phases in our DFT code, 13 runs (96 atoms): 40 to 276 s each on 8 vCPUs (AMD EPYC, Intel Xeon).", "r²SCAN+rVV10 single points in our DFT code, with a search for lower electronic states and Bader charges (96 atoms): 1,284 s on 16 vCPUs (AMD EPYC 9755).", "the phases, bands and saddle relaxed again in r²SCAN, in our DFT code, with steps from PET-MAD (96 atoms): 1,417 s on 8 vCPUs (AMD EPYC).", "tighter r²SCAN relaxations of the phases in our DFT code (96 atoms): 206 s on 8 vCPUs (AMD EPYC).", "r²SCAN single points in our DFT code, with a search for lower electronic states (96 atoms): 476 s on 16 vCPUs (AMD EPYC 9755).", "the phases, bands and saddle relaxed again in PBEsol, in our DFT code, with steps from PET-MAD (96 atoms): 933 s on 8 vCPUs (AMD EPYC).", "tighter PBEsol relaxations of the phases in our DFT code (96 atoms): 172 s on 8 vCPUs (AMD EPYC).", "PBEsol single points in our DFT code, with a search for lower electronic states (96 atoms): 81 s on 16 vCPUs (Intel Xeon).", "the phases, bands and saddle relaxed again in LDA, in our DFT code, with steps from PET-MAD (96 atoms): 2,091 s on 8 vCPUs (Intel Xeon).", "tighter LDA relaxations of the phases in our DFT code (96 atoms): 155 s on 8 vCPUs (AMD EPYC).", "LDA single points in our DFT code, with a search for lower electronic states (96 atoms): 73 s on 16 vCPUs (AMD EPYC).", "HSE06 single points in our DFT code, with a search for lower electronic states (96 atoms): 3,473 s on 16 vCPUs (AMD EPYC 9755).", "r²SCAN+rVV10 single points in our DFT code, with a search for lower electronic states, 2 runs (96 atoms): 117 to 239 s each on 16 vCPUs (Intel Xeon 6975P-C)."]}